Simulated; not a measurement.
{"formula": "Ca2Al2SiO7", "space_group": "P2_1", "property": "effective masses", "method": {"name": "r²SCAN without spin–orbit coupling or phonons, as the bare bands' conductivity masses, averaged over each edge's carriers at 300 K", "program": "The DFT code and BoltzTraP2 26.3.1", "known_error": "We have no test on bands as narrow as its holes', whose masses depend strongly on the functional, and whose real carriers often hop as small polarons, while in our tests the electrons' masses of 12 semiconductors were 8% off HSE06's."}, "notes": ["A carrier's mass is the harmonic mean over directions.", "The distance to the next band is the least at one k-point, among the states within 0.1 eV of the edge.", "Coordinates of k are in the reciprocal axes of the conventional cell.", "The remaining notes are on the crystal's structure and ground state.", "The gap in r²SCAN is typically 20 to 30% too narrow, by our tests."], "caution": "The crystal's structure or ground state is in some doubt; see the notes after the results.", "values": {"electron_mass_mₑ": 0.48, "electron_masses_by_direction_mₑ": {"along c": 0.46, "along b": 0.46, "normal to the bc plane": 0.53}, "electron_density_of_states_mass_mₑ": 0.48, "effective_density_of_conduction_states_at_300_K_per_cm3": 8.3e+18, "conduction_bottom_at": "Γ", "distance_to_the_next_conduction_band_eV": 1.59, "hole_mass_mₑ": 4.5, "hole_masses_by_direction_mₑ": {"along a": 2.2, "along b": 6.2, "along c": 18}, "hole_density_of_states_mass_mₑ": 4.7, "effective_density_of_valence_states_at_300_K_per_cm3": 2.6e+20, "valence_top_at": "zone-boundary point k = (0.5, 0, 0)", "distance_to_the_next_valence_band_eV": 0.04}, "structure": {"cell": {"a": 5.044, "b": 7.674, "c": 7.698, "beta": 90.76}, "sites": [["Ca", "2a", 0.0042, 0, 0.3974], ["Ca", "2a", 0.0213, 0.32, 0.0721], ["Al", "2a", 0.4626, 0.5251, 0.8938], ["Al", "2a", 0.4982, 0.6662, 0.256], ["Si", "2a", 0.4472, 0.8114, 0.6068], ["O", "2a", 0.1978, 0.0247, 0.1119], ["O", "2a", 0.236, 0.3097, 0.3968], ["O", "2a", 0.2996, 0.7491, 0.425], ["O", "2a", 0.3023, 0.3338, 0.8216], ["O", "2a", 0.3077, 0.5741, 0.0902], ["O", "2a", 0.3105, 0.0008, 0.6441], ["O", "2a", 0.3204, 0.6832, 0.7535]], "relaxed_in": "r²SCAN", "starting_structure": "a calculated one from the Alexandria database"}, "ground_state": {"method": "r²SCAN", "program": "dft", "energy_above_hull_meV_per_atom": 0, "magnetic_order": "none"}, "notes_on_the_results": {"notes": ["The remaining notes are on the crystal's structure and ground state.", "Learned potentials relaxed some other structures of this formula and put them higher, and DFT didn't calculate them, so one may still be lower."]}, "run_times": {"this_property": ["r²SCAN single point with band energies, 5 runs (24 atoms, 45 k-points): from 17 s (bands at 63 k-points) to 33 s (bands at 257 k-points) on 16 vCPUs (AMD EPYC), summing to 2.3 min.", "BoltzTraP2, band interpolation and Boltzmann transport (24 atoms, 7 bands, 472 irreducible k-points): 6 s on 4 vCPUs (Intel Xeon).", "Together these used 37 vCPU-minutes."]}}